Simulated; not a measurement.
{"formula": "V", "space_group": "Im-3m", "property": "relaxed structure and ground state", "method": {"name": "LDA", "program": "dft", "in_general": "The crystal is relaxed with density functional theory in a plane-wave PAW code, using LDA, the local density approximation, with spin. DFT starts from a learned potential's guess (PET-MAD or PET-OMat) where that lies near the starting structure, and from the starting structure too where the guess goes far. A few collinear magnetic orders are tried wherever a moment survives, and the relaxation keeps the starting symmetry unless such an order lowers it. All this is at 0 K, for perfectly ordered crystals, without zero-point energy, spin–orbit coupling, a Hubbard U or long-range dispersion forces."}, "structure": {"cell": {"a": 2.926}, "sites": [["V", "2a", 0, 0, 0]], "relaxed_in": "LDA", "starting_structure": "a measured one from the Crystallography Open Database", "before_relaxation": {"space_group": "Im-3m", "cell": {"a": 3.026}, "sites": [["V", "2a", 0, 0, 0]]}}, "values": {"volume_Å3_per_atom": 12.53, "density_g_per_cm3": 6.75, "formation_energy_eV_per_atom": 0.0, "band_gap_eV": 0.0, "magnetic_order": "none"}, "measured": ["Measured at 300 K: a = 3.026 Å (Evans et al., Inorganic Chemistry, 2009; COD 4302557). The relaxed volume is 9.6% smaller."], "notes_on_the_results": {"notes": ["Relaxed V: space group Im-3m, 1 atom in the primitive cell, 12.53 Å³ per atom, 6.75 g/cm³", "Neighbours: V has 14 V (8 at 2.53 and 6 at 2.93 Å).", "Formation energy: 0.000 eV per atom, from bcc V (space group Im-3m).", "Magnetism: no moments. No lower state came from starting with parallel or opposed spins.", "Band gap (LDA): none, so it is a metal. The density of states at the Fermi level, averaged over about 0.1 eV, is 1.67 per eV per atom."]}, "run_times": {"this_calculation": ["LDA single point, 6 runs: from 1 s (1 atom, 17×17×17 k-mesh, spin-polarised, light settings) to 3 s (2 atoms, 2,000 k-points, spin-polarised, light settings) on 4 vCPUs (AMD EPYC), summing to 9 s.", "LDA relaxation, 2 runs (1 atom, 4 steps): 3 s (20×20×20 k-mesh) and 4 s (26×26×26 k-mesh) on 4 vCPUs (AMD EPYC).", "LDA single point with band energies (1 atom, 15×15×15 k-mesh, bands at 514 k-points): 1 s on 4 vCPUs (AMD EPYC).", "Together these used 68 vCPU-seconds."]}}